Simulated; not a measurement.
{"formula": "C20H13ClS", "space_group": "P-1", "property": "band gap", "method": {"name": "HSE06, without phonons or spin–orbit coupling, but for the values that name the coupling", "program": "dft", "known_error": ""}, "notes": ["Coordinates of k are in the reciprocal axes of the conventional cell."], "values": {"band_gap_eV": 2.34, "gap_type": "indirect, but nearly direct", "valence_top_at": "zone-boundary point k = (0, 0.5, 0)", "conduction_bottom_at": "Γ", "least_direct_gap_eV": 2.36, "least_direct_gap_at": "Γ", "band_gap_with_spin_orbit_eV": 2.34}, "structure": {"cell": {"a": 5.432, "b": 11.051, "c": 13.113, "alpha": 106.38, "beta": 93.94, "gamma": 100.42}, "sites": [["C", "2i", 0.014, 0.1378, 0.1126], ["C", "2i", 0.0724, 0.376, 0.5809], ["C", "2i", 0.0522, 0.3691, 0.1759], ["C", "2i", 0.0832, 0.7536, 0.8843], ["C", "2i", 0.0868, 0.3284, 0.4739], ["C", "2i", 0.1026, 0.7742, 0.5929], ["C", "2i", 0.1299, 0.6767, 0.3709], ["C", "2i", 0.1505, 0.6322, 0.2607], ["C", "2i", 0.216, 0.2058, 0.8641], ["C", "2i", 0.25, 0.1519, 0.1681], ["C", "2i", 0.2361, 0.1608, 0.7573], ["C", "2i", 0.2867, 0.3808, 0.2326], ["C", "2i", 0.3042, 0.8258, 0.5505], ["C", "2i", 0.3244, 0.7801, 0.4392], ["C", "2i", 0.3554, 0.6867, 0.2163], ["C", "2i", 0.3864, 0.2728, 0.2285], ["C", "2i", 0.3825, 0.6443, 0.1056], ["C", "2i", 0.4098, 0.3036, 0.9332], ["C", "2i", 0.449, 0.212, 0.7136], ["C", "2i", 0.4699, 0.1684, 0.6046], ["H", "2i", 0.0954, 0.9568, 0.9319], ["H", "2i", 0.0879, 0.8107, 0.6777], ["H", "2i", 0.0507, 0.168, 0.8961], ["H", "2i", 0.0881, 0.0859, 0.7036], ["H", "2i", 0.2168, 0.4552, 0.6313], ["H", "2i", 0.2444, 0.3696, 0.4394], ["H", "2i", 0.2656, 0.7651, 0.9291], ["H", "2i", 0.2362, 0.5689, 0.0519], ["H", "2i", 0.3202, 0.0934, 0.552], ["H", "2i", 0.3939, 0.4749, 0.2794], ["H", "2i", 0.3911, 0.3388, 1.0178], ["H", "2i", 0.4529, 0.9028, 0.6013], ["H", "2i", 0.431, 0.7172, 0.7278], ["S", "2i", 0.0841, 0.4972, 0.8235], ["Cl", "2i", 0.38, 0.0175, 0.1622]], "relaxed_in": "r²SCAN+rVV10", "starting_structure": "a measured one from the Crystallography Open Database"}, "ground_state": {"method": "r²SCAN+rVV10", "program": "dft", "energy_above_hull_meV_per_atom": 169, "band_gap_eV": 1.79, "magnetic_order": "none"}, "notes_on_the_results": {"notes": ["Spin–orbit coupling doesn't change the gap in r²SCAN on this structure, and so is taken not to change HSE06's.", "The remaining notes are on the crystal's structure and ground state.", "Its volume ends 7% smaller than in the measured structure from which it began. The calculation leaves out thermal and zero-point expansion."]}, "run_times": {"this_property": ["HSE06 single point with band energies (70 atoms, 12 k-points, bands at 4 k-points): 50 s on 32 vCPUs (Intel Xeon).", "r²SCAN single point, 2 runs (70 atoms): 18 s (16 k-points) and 25 s (60 k-points) on 16 vCPUs (Intel Xeon).", "r²SCAN single point with band energies, 2 runs (70 atoms, 16 k-points): 26 s (bands at 16 k-points) and 75 s (bands at 86 k-points) on 16 vCPUs (Intel Xeon).", "r²SCAN+SOC single point with band energies (70 atoms, 16 k-points, with a search for the band edges over many further k-points): 25 s on 16 vCPUs (AMD EPYC).", "Together these used 72 vCPU-minutes.", "Of these, the runs added for a study of the band edges with spin–orbit coupling (methods run: r²SCAN, r²SCAN+SOC) used 45 vCPU-minutes.", "A calculation may also rest on runs that weren't added for it."]}}